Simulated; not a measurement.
{"formula": "Sc4AuC2", "space_group": "Cmcm", "property": "Mössbauer parameters", "of": {"nucleus": "197Au"}, "method": {"name": "r²SCAN", "program": "dft", "known_error": "Those of linear gold(I) were 11 to 38% too small, and those of square-planar gold(III) up to 1.9 mm/s off, most of all where the measured one is near zero. These runs use the DFT code's usual PAW data, as the ground state did."}, "notes": ["The hyperfine field rests on the calculated magnetic order, leaves out its orbital and dipolar parts, which can be as large, and isn't given as a value. It has hardly been tested at this nucleus, and may be several times off.", "Spin–orbit coupling is left out, which can move the gradients at and beside Au. In our tests it moved some heavy elements' by next to nothing, and Bi's in Bi₂Se₃ by over half.", "The gradients are those of the magnetic state, whose order, uneven filling of the orbitals or slight distortion can give a site a gradient or an asymmetry that the structure's symmetry forbids.", "Where the asymmetry is near 1, the signs and Vzz's axis say little.", "The line was fitted to shifts from −1.47 to +2.45 mm/s, so one outside that range may be further off.", "The remaining notes are on the crystal's structure and ground state.", "r²SCAN can give a metal moments that are too large, or that the real one lacks, and can choose the wrong order."], "structure": {"cell": {"a": 3.419, "b": 11.3, "c": 12.037}, "sites": [["Sc", "4a", 0, 0, 0], ["Sc", "4c", 0, 0.4236, 0.25], ["Sc", "8f", 0, 0.2613, 0.6012], ["Au", "4c", 0, 0.1136, 0.25], ["C", "8f", 0, 0.3652, 0.0618]], "relaxed_in": "r²SCAN", "starting_structure": "a calculated one from the Alexandria database"}, "values": {"sites": {"Au": {"isomer_shift_mm_per_s": null, "quadrupole_splitting_mm_per_s": -1.06, "Vzz_1e21_V_per_m2": -9.02, "asymmetry": 0.83, "Vzz_axis": "along c", "contact_hyperfine_field_T": null}}}, "ground_state": {"method": "r²SCAN", "program": "dft", "energy_above_hull_meV_per_atom": 72, "magnetic_order": "antiferromagnetic"}, "notes_on_the_results": {"notes": ["The parameters are for atoms at rest. Velocities are for the γ ray of 77.3 keV. The splitting has the sign of eQVzz, for the ground level's tabulated quadrupole moment Q of +547 mb (Stone, IAEA, INDC(NDS)-0833, 2021).", "At Au the isomer shift comes out as +7.77 mm/s.", "At Au the calculation gives a contact hyperfine field of size 40.4 T.", "By Löwdin's projections in the DFT code, Au's d orbitals hold 9.60 electrons, and dxy + dx²−y² − (dxz + dyz)/2 − dz² is −0.01, with z along the axis of Vzz. These counts move charge from anions to cations, so they compare only between sites with like neighbours, and to about 0.03 electron. A positive imbalance makes Vzz more positive, but uneven p orbitals, which aren't counted, often outweigh it.", "The isomer shift is against a source in Pt, from the density at the nucleus by a straight line that is fitted to the measured shifts of 12 sites. It misses those by nearly a fifth of their range, so the shift isn't given as a value."]}, "run_times": {"this_property": ["r²SCAN single point with electric field gradients (28 atoms, 264 k-points, spin-polarised): 2.4 min on 16 vCPUs (Intel Xeon).", "r²SCAN single point with electric field gradients on a coarser k-mesh as a check (28 atoms, 126 k-points, spin-polarised): 67 s on 16 vCPUs (Intel Xeon).", "r²SCAN single point (28 atoms, 240 k-points, spin-polarised): 3.1 min on 16 vCPUs (Intel Xeon).", "Together these used 1.8 vCPU-hours."]}}